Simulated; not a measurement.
{"formula": "CsOH·2H2O", "space_group": "Pca2_1", "property": "point defect", "of": {"defect": "interstitial Li"}, "method": {"name": "DD-RSH-CAM supercell at one k-point, with the atoms held where r²SCAN left them after a search in PBEsol, and corrected for its size", "program": "VASP 6.6.1, with our DFT code for the band gap and the permittivities, and pydefect 0.10.1 for the correction"}, "notes": ["Charges from +1 to −1 were calculated, in a supercell of 144 atoms whose images lie 11.3 Å apart. There, at one mean-value k-point, away from Γ, VASP relaxed seven defect structures with PBEsol, and then, with r²SCAN, the best at each charge that the defect held. A relaxation stops, often at its first step in the second functional, once it is predicted to gain under 4 meV more in the first or 8 meV in the second, and that gain is counted. One that runs out of steps may have up to 50 meV left. The size correction (after Kumagai and Oba) uses a static permittivity of 6.6 to 10.0 by axis.", "VASP then ran DD-RSH-CAM on four of the defect's structures and on the perfect cell, with the atoms held. Those are the states that were stable in r²SCAN or might become so, and the hybrid hasn't tested any other charge. The valence-band top is the perfect cell's highest level, moved by r²SCAN's step from its k-point to the true top, and the gap of 9.4 eV is DD-RSH-CAM's by our DFT code. DD-RSH-CAM's share of exact exchange falls from 100% at short range to 42% at long range, which is the inverse of the crystal's electronic permittivity, and is half way between at 0.4 Å.", "A charge more negative than 0 would be unusual for this defect, and isn't counted.", "In our tests on nine oxides of Zn, Cd or main-group metals, DD-RSH-CAM's gap was always wider than the measured one, by 0.7 eV on average. So this gap may be too wide, and levels may lie nearer one edge or both than is given.", "The remaining notes are on the crystal's structure and ground state.", "The gap in r²SCAN is typically 20 to 30% too narrow, by our tests."], "caution": "Some of these results are doubtful; see the notes after them.", "structure": {"cell": {"a": 13.205, "b": 6.745, "c": 9.038}, "sites": [["Cs", "4a", 0.0797, 0.0623, 0], ["Cs", "4a", 0.154, 0.4028, 0.3882], ["O", "4a", 0.0093, 0.3114, 0.6728], ["O", "4a", 0.0597, 0.6843, 0.7395], ["O", "4a", 0.1255, 0.5251, 0.0047], ["O", "4a", 0.1448, 0.8955, 0.3614], ["O", "4a", 0.197, 0.1921, 0.6934], ["O", "4a", 0.2287, 0.8069, 0.6252], ["H", "4a", 0.0341, 0.7507, 0.2454], ["H", "4a", 0.0439, 0.5447, 0.7108], ["H", "4a", 0.0719, 0.5864, 0.0708], ["H", "4a", 0.108, 0.5795, 0.9071], ["H", "4a", 0.1267, 0.7213, 0.692], ["H", "4a", 0.1232, 0.2265, 0.686], ["H", "4a", 0.1777, 0.8663, 0.4588], ["H", "4a", 0.1962, 0.8669, 0.2844], ["H", "4a", 0.2051, 0.0529, 0.6644], ["H", "4a", 0.2246, 0.707, 0.0889]], "relaxed_in": "r²SCAN", "starting_structure": "a measured one from the Crystallography Open Database"}, "values": {"host_band_gap_eV": 9.42, "stable_charges": [1, 0], "further_charges_may_be_stable": true, "transition_levels": [{"charges": "+1/0", "above_valence_band_eV": 8.33, "below_conduction_band_eV": 1.09}]}, "ground_state": {"method": "r²SCAN", "program": "our DFT code", "energy_above_hull_meV_per_atom": 0, "magnetic_order": "none"}, "notes_on_the_results": {"notes": ["As the Fermi level rises through the gap, the defect's charge seems to go from +1 to 0, then −1. (+1/0) lies 8.33 eV above the valence-band top and 1.09 eV below the conduction-band bottom. (0/−1) isn't settled, and came out 8.99 eV above the valence-band top and 0.42 eV below the conduction-band bottom.", "Counting from the valence-band top, the study from r²SCAN's energies, in HSE06's gap of 6.4 eV, has (+1/0) at 4.82 eV. That puts (+1/0) 1.61 eV below HSE06's conduction-band bottom. That study's energy at a charge of 0 isn't plain r²SCAN's, whose self-interaction tends to spread a carrier. The trapped electron's energy is taken from its orbital, as calculated in the same structure without that carrier.", "At a charge of +1, it has 3 O at 1.88 to 1.92 Å and 1 H at 1.90 Å. At a charge of 0, with one unpaired electron and 62% of the atoms' spin on one Li and one O, it has 2 O at 1.83 to 1.90 Å and 2 H at 2.14 to 2.18 Å, and one H atom has moved 1.8 Å away from it. At a charge of −1, it has 2 O at 1.86 to 1.97 Å and 2 H at 2.12 to 2.21 Å, and one H atom has moved 2.0 Å away from it.", "With self-interaction taken out, the study in r²SCAN traps an electron 1.61 eV from the conduction-band bottom, at a charge of 0. Methods can differ by half an eV or more on such a carrier, even on one structure.", "At a charge of −1 the defect has more electrons than its kind usually holds. The extra electrons may be trapped on the host's atoms beside it, and no run shows whether they would be lower if trapped far away.", "Only its likeliest places were calculated, so a lower one may have been missed. At a charge of −1 it has pushed one H so far that it may have taken that atom's site, and left that atom as the interstitial. The two may then cost less apart. Only the nearest neighbours are listed, so longer bonds may be left out.", "No starting structure put a second electron into the first one's distortion, so a state with two may lie lower than any here, which would deepen its level or add one."], "on_the_method": {"known_error": "This sort of defect wasn't checked systematically, but donors' levels deeper than 0.1 eV were 0.4 eV from measured ones on average, and anion vacancies' 0.2 eV."}}, "run_times": {"this_property": ["Our DFT code, r²SCAN DFPT permittivity and Born charges with their ground state (72 atoms, 12 k-points, further k-points of its own for the field's response): 54 s on 16 vCPUs (Intel Xeon).", "Our DFT code, RPA@r²SCAN dielectric matrix at one q-point with its ground state (72 atoms, 2 k-points, 3,358 empty bands, 100 eV screening cutoff): 6.3 min on 16 vCPUs (Intel Xeon).", "Our DFT code, DD-RSH-CAM single point (72 atoms, 8 k-points): 2.3 min on 32 vCPUs (Intel Xeon).", "Our DFT code, r²SCAN single point (72 atoms, 12 k-points): 23 s on 16 vCPUs (Intel Xeon).", "Our DFT code, HSE06 single point (72 atoms, 8 k-points): 76 s on 32 vCPUs (AMD EPYC).", "Our DFT code, r²SCAN single point with band energies (72 atoms, 32 k-points, bands at 4 k-points): 21 s on 16 vCPUs (Intel Xeon).", "Our DFT code, r²SCAN DFPT Γ-point phonons, permittivity and Born charges with their ground state (72 atoms, 12 k-points, further k-points of its own for the field's response): 4.8 min on 16 vCPUs (Intel Xeon).", "pydefect, finite-size charge corrections, 16 runs: 2 to 6 s each on 4 vCPUs (AMD EPYC), summing to 49 s.", "Its runs, timed or not, include those on the perfect crystal, and the semilocal search for the defect's structures."]}}